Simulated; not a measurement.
{"formula": "BaSrTi2O6", "space_group": "Fm-3m", "property": "the band gap in LAK, TASK, mTASK or HLE17, semilocal stand-ins for a hybrid", "method": {"name": "a meta-GGA made for gaps, starting from the crystal as relaxed in r²SCAN", "program": "VASP 6.6.1", "settings": {"functional": "TASK"}, "run_in": "TASK", "in_general": "Each meta-GGA is self-consistent on the ground state's structure and magnetic order, without spin–orbit coupling. In our tests against measured gaps, mean errors for s–p semiconductors and wide-gap insulators were: TASK +0.1 and −0.5 eV, mTASK +0.4 and +0.5, LAK −0.2 and −2.4, HLE17 −0.3 and −1.7, and r²SCAN −0.6 and −2.5. All were low for oxides with empty d shells, and TASK averaged −0.7 in oxides and fluorides. VASP gives the levels, and our own scripts find the band edges. Any check in GPAW calls Libxc through a wrapper of our own for LAK and HLE17, and makes some of its PAW files afresh.", "caveats": ["The real crystal has Ba and Sr at random. This is an ordered cubic model of it, in which they alternate."]}, "structure": {"cell": {"a": 7.905}, "sites": [["Ba", "4a", 0, 0, 0], ["Sr", "4b", 0.5, 0.5, 0.5], ["Ti", "8c", 0.25, 0.25, 0.25], ["O", "24d", 0, 0.25, 0.25]], "relaxed_in": "r²SCAN", "starting_structure": "a guess, made by putting Sr on some of the Ba sites of a supercell of BaTiO3"}, "values": {"band_gap_in_TASK_in_eV": 2.6, "excess_of_the_least_direct_gap_over_the_band_gap_in_TASK_in_eV": 0}, "notes_on_the_results": {"notes": ["Band gap in TASK, by VASP, on the structure that r²SCAN gave: 2.60 eV, direct, at Γ.", "Band gap in r²SCAN itself, by our DFT code in the ground state: 2.21 eV, direct, at Γ."]}, "run_times": {"this_calculation": ["VASP, TASK ground state and band-edge search (10 atoms, 4×4×4 k-mesh): 99 s on 16 vCPUs (AMD EPYC)."]}}